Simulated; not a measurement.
{"formula": "CsAcTiS4", "space_group": "P2_1/m", "property": "effective masses", "method": {"name": "r²SCAN+rVV10 without spin–orbit coupling or phonons, as the bare bands' conductivity masses, averaged over each edge's carriers at 300 K", "program": "The DFT code and BoltzTraP2 26.3.1", "known_error": "In our tests against HSE06 with spin–orbit coupling, r²SCAN's mean masses were 8% off for the electrons of 12 semiconductors and 13% off for the holes of nine, which were mostly too light."}, "notes": ["A carrier's mass is the harmonic mean over directions.", "The distance to the next band is the least at one k-point, among the states within 0.1 eV of the edge.", "Coordinates of k are in the reciprocal axes of the conventional cell.", "The remaining notes are on the crystal's structure and ground state.", "The gap in r²SCAN+rVV10 is typically 20 to 30% too narrow, by our tests."], "caution": "Some of these results are doubtful; see the notes after them.", "values": {"electron_mass_mₑ": 2.5, "electron_masses_by_direction_mₑ": {"along b": 1.2, "at 2° from c": 4.0, "at 2° from the normal to the bc plane": 9.7}, "electron_density_of_states_mass_mₑ": 4.2, "effective_density_of_conduction_states_at_300_K_per_cm3": 2.2e+20, "conduction_bottom_at": "near k = (0.2, 0, 0)", "distance_to_the_next_conduction_band_eV": 0.12, "hole_mass_mₑ": 1.5, "hole_masses_by_direction_mₑ": {"along b": 0.64, "at 9° from a": 3.3, "at 9° from the normal to the ab plane": 13}, "hole_density_of_states_mass_mₑ": 3.2, "effective_density_of_valence_states_at_300_K_per_cm3": 1.5e+20, "valence_top_at": "near k = (0.32, 0, 0.29)", "distance_to_the_next_valence_band_eV": 0.02}, "structure": {"cell": {"a": 6.959, "b": 6.813, "c": 9.489, "beta": 108.48}, "sites": [["Cs", "2e", 0.2168, 0.25, 0.4347], ["Ac", "2e", 0.2669, 0.25, 0.9512], ["Ti", "2e", 0.7055, 0.25, 0.8186], ["S", "2e", 0.8977, 0.25, 0.0588], ["S", "2e", 0.9064, 0.25, 0.6748], ["S", "4f", 0.5095, 0.0055, 0.2146]], "relaxed_in": "r²SCAN+rVV10", "starting_structure": "a calculated one from the Alexandria database"}, "ground_state": {"method": "r²SCAN+rVV10", "program": "dft", "energy_above_hull_meV_per_atom": 0, "magnetic_order": "none"}, "notes_on_the_results": {"notes": ["HSE06 puts the conduction bottom at zone-boundary point k = (0.5, 0, 0), so the electrons' masses may differ from these."]}, "run_times": {"this_property": ["r²SCAN+rVV10 single point with band energies, 5 runs (14 atoms, 24 k-points): from 14 s (bands at 42 k-points) to 66 s (bands at 320 k-points) on 16 vCPUs, summing to 3.1 min.", "r²SCAN+rVV10 single point with band energies (14 atoms, 24 k-points, bands at 2 k-points): 31 s on 4 vCPUs (Intel Xeon).", "BoltzTraP2, band interpolation and Boltzmann transport (14 atoms, 9 bands, 494 irreducible k-points): 4 s on 4 vCPUs (Intel Xeon).", "Together these used 52 vCPU-minutes."]}}